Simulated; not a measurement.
{"formula": "CuFeS2", "space_group": "I-42d", "property": "the gap and the moments in a hybrid functional", "method": {"name": "a hybrid functional, starting from the crystal as relaxed in r²SCAN", "program": "dft", "settings": {"hybrid": "r2SCANh"}, "run_in": "r²SCANh", "as_run": ["The DFT code calculated the crystal as relaxed in r²SCAN, with no atom moved and in its magnetic order, in r²SCANh, which has 10% exact exchange at every range, with the rest of exchange and correlation from r²SCAN."], "in_general": "Bands and any moments are made self-consistent in the hybrid from the ground state's magnetic order, with atoms held and without spin–orbit coupling. The less a crystal screens, the more exact exchange it needs. In our tests against 125 nonmagnetic solids' measured gaps, HSE06 was mostly nearer where PBE0 gave under 5 eV, which averaged 0.5 too wide. PBE0 was nearer above. Beyond 6.5 eV both fell short. The DFT code gives the levels and the moments, and our own scripts find the band edges among them."}, "notes": ["The DFT code calculated the crystal as relaxed in r²SCAN, with no atom moved and in its magnetic order, in r²SCANh, which has 10% exact exchange at every range, with the rest of exchange and correlation from r²SCAN."], "values": {"band_gap_by_r²SCANh_in_eV": 1.31}, "structure": {"cell": {"a": 5.262, "c": 10.398}, "sites": [["Cu", "4a", 0, 0, 0], ["Fe", "4b", 0, 0, 0.5], ["S", "8d", 0.2548, 0.25, 0.125]], "relaxed_in": "r²SCAN", "starting_structure": "a measured one from the Crystallography Open Database"}, "notes_on_the_results": {"notes": ["Band gap (r²SCANh): 1.31 eV, indirect, from the zone-boundary point k = (0.5, 0.5, 0) to the zone-boundary point k = (0, 0, 1). The least direct gap is 1.47 eV, at the zone-boundary point k = (0.5, 0.5, 0). r²SCAN's own gap is 0.48 eV, and its least direct gap is 0.71 eV. Here k is in the reciprocal axes of the conventional cell.", "Moments in r²SCANh: Fe 3.57 (3.36 before) μB, with a net moment of 0.00 μB per formula unit."]}, "run_times": {"this_calculation": ["r²SCANh single point (8 atoms, 75 k-points, spin-polarised): 71 s on 16 vCPUs (Intel Xeon).", "r²SCANh single point with band energies (8 atoms, 75 k-points, bands at 6 k-points, spin-polarised): 1.9 min on 16 vCPUs (AMD EPYC).", "Together these used 49 vCPU-minutes."]}}